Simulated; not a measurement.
{"formula": "V4GaC2Sb", "space_group": "P-6m2", "property": "Bader charges", "method": {"name": "r²SCAN, with Bader's analysis of the density", "program": "our DFT code", "known_error": "In our tests on over 100 crystals, our DFT code's and VASP's mean charges of an element differed by 0.01 e in the median, and by about 0.3 e at most, in perchlorates, where our DFT code's match a calculation with all the electrons."}, "notes": ["A Bader charge is not an oxidation state: in a salt it's usually smaller, and in an alloy it also counts how the atoms share the space.", "Our own script averages the atoms' charges, and gives any maximum of the density on a bond between two like atoms of a non-metal or metalloid to those atoms.", "Electrons between the atoms, as in an electride, count as an atom's unless the density has a maximum there.", "The values leave out spin–orbit coupling.", "The remaining notes are on the crystal's structure and ground state.", "r²SCAN can give a metal moments that are too large, or that the real one lacks, and can choose the wrong order."], "caution": "The crystal's structure or ground state is in some doubt; see the notes after the results.", "structure": {"cell": {"a": 3.06, "c": 12.552}, "sites": [["V", "2g", 0, 0, 0.3262], ["V", "2h", "1/3", "2/3", 0.1627], ["Ga", "1a", 0, 0, 0], ["C", "2i", "2/3", "1/3", 0.2446], ["Sb", "1d", "1/3", "2/3", 0.5]], "relaxed_in": "r²SCAN", "starting_structure": "a calculated one from the Open Quantum Materials Database"}, "values": {"mean_charges_e": {"V": 1.25, "Ga": -0.66, "C": -1.83, "Sb": -0.66}, "mean_basin_volumes_Å3": {"V": 9.5, "Ga": 19.1, "C": 11.3, "Sb": 22.2}}, "ground_state": {"method": "r²SCAN", "program": "our DFT code", "energy_above_hull_meV_per_atom": 107, "magnetic_order": "ferromagnetic", "kind_of_order_is_decided_in_this_method": false}, "notes_on_the_results": {"notes": ["The remaining notes are on the crystal's structure and ground state.", "The magnetic order is undecided, since the lowest states are too close to rank with confidence."]}, "run_times": {"this_property": ["Our DFT code, r²SCAN single point with Bader charges (8 atoms, 1,024 k-points, spin-polarised): 1.9 min on 4 vCPUs (AMD EPYC)."]}}